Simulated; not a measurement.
{"formula": "Sc6SbAs5", "space_group": "C2/m", "property": "band gap", "method": {"name": "HSE06, without phonons or spin–orbit coupling, but for the values that name the coupling", "program": "dft", "known_error": "In our tests HSE06 closed several narrow gaps, of up to 0.3 eV, and an optical one of 0.75 eV. A zero can also be false where the real crystal has a lower symmetry."}, "structure": {"cell": {"a": 6.798, "b": 11.766, "c": 6.785, "beta": 109.56}, "sites": [["Sc", "4i", 0.2608, 0, 0.7451], ["Sc", "8j", 0.2414, 0.3271, 0.7433], ["Sb", "2a", 0, 0, 0], ["As", "2d", 0, 0.5, 0.5], ["As", "4g", 0, 0.333, 0], ["As", "4h", 0, 0.1634, 0.5]], "relaxed_in": "r²SCAN", "starting_structure": "a calculated one from the Alexandria database"}, "values": {"band_gap_eV": 0.0, "band_gap_with_spin_orbit_eV": 0.0}, "ground_state": {"method": "r²SCAN", "program": "dft", "energy_above_hull_meV_per_atom": 20, "band_gap_eV": 0.0, "band_gap_with_spin_orbit_eV": 0.0, "magnetic_order": "none"}, "notes_on_the_results": {"notes": ["When HSE06 is made self-consistent with spin–orbit coupling, there is still no gap."]}, "run_times": {"this_property": ["HSE06 single point with band energies (12 atoms, 4×4×4 k-mesh, bands at 1 k-point): 22 s on 16 vCPUs (AMD EPYC).", "r²SCAN+SOC single point with band energies (12 atoms, 5×5×5 k-mesh, with a search for the band edges over many further k-points): 20 s on 16 vCPUs (AMD EPYC).", "HSE06+SOC single point (12 atoms, 4×4×4 k-mesh): 4.2 min on 16 vCPUs (AMD EPYC).", "Together these used 78 vCPU-minutes."]}}